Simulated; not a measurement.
{"property": "binding energies and charge levels of a defect pair", "host": "monoclinic HfO₂", "formula": "HfO2", "space_group": "P2_1/c", "defect": "Y on a site of Hf next to Zr on a site of Hf", "symbol": "Y_Hf–Zr_Hf", "method": "The defects' values and the gaps are calculated by DFT, and not measured. The main ones are the hybrid HSE06's, with PBE0's and r²SCAN's beside them where those were obtained. The program is the DFT code (and for some runs version 0.2.0), a plane-wave PAW code, at 420 eV, with one mean-value k-point in each supercell. In every functional the cell is held at r²SCAN's lattice, and the host's sites and the distances between them are r²SCAN's. At each charge r²SCAN relaxed many starts in the small cell (sites, bonds made or broken, spins and random moves), and the best of those in the main cell. HSE06 then relaxed the best few at the charges that might be stable, with further starts where a carrier might settle on one atom. PBE0, whose gap is wider, relaxed HSE06's lowest states again. Charged cells have Kumagai and Oba's correction (Phys. Rev. B 89, 195205), by our own code, with the static permittivity. Band edges are the perfect crystal's in the same functional, a hybrid's from a coarse mesh plus r²SCAN's change to a fine one, and they aren't shifted to the measured gap. As a check of the size, r²SCAN's lowest structures were relaxed again in the large cell. There is no spin–orbit coupling, dispersion term or vibrational energy. Each run's spin is collinear and fixed. Open shells with no net spin were tried only on dangling bonds in a covalent crystal, or where some moments had turned over by themselves. Holes on separate anions were mostly tried only with parallel spins, so their net spin is undecided.", "known_error": "Against 60 measured levels of pairs, most of them in Si and none a deep one in an oxide, this method's HSE06 missed by 0.09 eV on average and by at most 0.42, so close levels or spins may be in the wrong order, and 14 of the 60 came out metastable or at or beyond a band's edge. Against 18 measured binding energies HSE06 missed by 0.21 eV on average and by at most 0.74, nearly always binding too strongly. Other functionals' values weren't checked against measurements. Levels in wide-gap oxides and nitrides are probably less sure, since they move with the share of exact exchange. The large cell moved about 95% of r²SCAN's levels and bindings by 0.09 eV or less, though it tends to move a layered host's further. Searching 61 defects again, with three times the random moves, found a lower state in HSE06 for 5 of them, by 0.2 to 0.5 eV, and at 7 of 183 stable charges.", "definitions": "The two parts are nearest neighbours of their kinds of site, and an interstitial lies beside its partner or on an atom beside it. A binding energy is the separate parts' energy less the pair's, so it's positive where they attract. At a fixed charge the parts share it in the cheapest way that their counted states allow, which may leave a hole (h⁺) or an electron (e⁻) to the crystal. At a given Fermi level each has its own stable charge, and electrons come and go at that level. A neutral defect is the lowest of its neutral state and its charged ones with their carriers given to the crystal, at the band's edge or self-trapped. Each charge has the lowest sites, shape and spin that were found for it, so a level may join states on unlike sites. Levels are thermodynamic. Stable charges, structures and unlabelled values are HSE06's. A level at or just beyond an edge is of a localised state, and may lie inside the real gap, above all where HSE06's is too narrow. Another functional's values are for the same charges, from its own valence band, and may lie outside its own gap. They're left out where no such state was obtained in it, or its lowest isn't counted. A state isn't counted if a carrier has over 30% of its weight spread on the far half of the atoms, so shallow, hydrogen-like levels are missing, and such a donor or acceptor shows as charged across the gap. Nor is one in which the host breaks down at an extreme charge, by joining its anions with more holes than the parts bring or by further atoms leaving their sites, though most that have a milder charge's shape do count, as do most pairs with v_O at +2. Such states weren't searched in full. A state's energy is its cell's less the perfect cell's, with its electrons exchanged at the valence band's top and no reservoir for its atoms. Its nearest atoms are in Å from its middle. An atom's moment is the spin in its share of the cell, which can be a neighbour's dangling bond's. A small v is a vacancy.", "notes_with_values_in_HSE06_unless_they_name_another_method": ["Some of these results are doubtful; see the notes after them."], "band_gap_eV": {"HSE06": 5.69, "PBE0": 6.45, "r2SCAN": 4.59}, "binding_energies": {"at_fixed_charge": [{"reaction": "Y_Hf(+1) + Zr_Hf(0) → Y_Hf–Zr_Hf(+1)", "doubt": "Undecided, since in HSE06 it would move by -0.9 eV with the rearranged states that aren't counted.", "binding_eV": {"HSE06": -0.02, "PBE0": -0.02}}, {"reaction": "Y_Hf(0) + Zr_Hf(0) → Y_Hf–Zr_Hf(0)", "binding_eV": {"HSE06": 0.01, "PBE0": 0.01}}, {"reaction": "Y_Hf(-1) + Zr_Hf(0) → Y_Hf–Zr_Hf(-1)", "binding_eV": {"HSE06": 0.02, "PBE0": 0.02, "r2SCAN": 0.01, "r2SCAN_in_the_large_cell": 0.02}}], "by_fermi_level_in_HSE06": [{"fermi_level": "the host's own trapped hole's", "reaction": "Y_Hf(+1) + Zr_Hf(0) → Y_Hf–Zr_Hf(+1)", "doubt": "Undecided, since in HSE06 it would move by -0.9 eV with the rearranged states that aren't counted.", "binding_eV": {"HSE06": -0.02}}, {"fermi_level": "mid-gap", "reaction": "Y_Hf(-1) + Zr_Hf(0) → Y_Hf–Zr_Hf(-1)", "binding_eV": {"HSE06": 0.02}}, {"fermi_level": "the conduction band's bottom", "reaction": "Y_Hf(-1) + Zr_Hf(-1) → Y_Hf–Zr_Hf(-1) + e⁻", "binding_eV": {"HSE06": -0.09}}], "between_neutral_defects_in_HSE06": {"binding_eV": {"HSE06": 0.01}, "with_their_carriers_in_the_crystal": []}, "further_apart_in_r2SCAN": {"charge": -1, "about": "Some pairings beyond nearest neighbours, on the nearest pair's kinds of site, each relaxed once at its spin, with no search. A negative energy means that it's bound more strongly.", "pairings": [{"sites_apart_Å": 4.54, "energy_above_the_nearest_pair_eV": {"r2SCAN": 0.01}}]}}, "stable_charges_in_HSE06": [1, 0, -1], "charge_transition_levels": [{"transition": "(+1/0)", "above_valence_band_eV": {"HSE06": 0.22, "PBE0": 0.6}, "below_conduction_band_in_HSE06_eV": 5.46}, {"transition": "(0/-1)", "above_valence_band_eV": {"HSE06": 0.46, "PBE0": 0.84}, "below_conduction_band_in_HSE06_eV": 5.23}], "parts_alone": {"Y_Hf": {"stable_charges_in_HSE06": [1, 0, -1], "charge_transition_levels": [{"transition": "(+1/0)", "above_valence_band_eV": {"HSE06": 0.25, "PBE0": 0.63}, "below_conduction_band_in_HSE06_eV": 5.44}, {"transition": "(0/-1)", "above_valence_band_eV": {"HSE06": 0.47, "PBE0": 0.85}, "below_conduction_band_in_HSE06_eV": 5.22}]}, "Zr_Hf": {"stable_charges_in_HSE06": [0, -1], "charge_transition_levels": [{"transition": "(0/-1)", "above_valence_band_eV": {"HSE06": 5.58, "PBE0": 5.99, "r2SCAN": 4.71}, "below_conduction_band_in_HSE06_eV": 0.11}]}}, "states": [{"method": "HSE06", "charge": 1, "stable_for_fermi_levels_eV": [0.0, 0.22], "net_spin_μB": 2, "structure": "One Y lies on a 7-fold site of Hf, with 7 O at 2.15 to 2.37 Å. One Zr lies on a 7-fold site of Hf, with 7 O at 2.00 to 2.26 Å. Those two atoms are 3.98 Å apart. Its largest moments, in μB, are 0.80 on O, 0.50 on O and 0.49 on O.", "energy_eV": {"HSE06": 23409.218}, "of_which_Kumagai_Oba_correction_eV": -0.063, "nearest_atoms": ["Y -1.47 -1.33 0.21", "Zr 1.47 1.33 -0.21", "O -0.20 0.26 -0.49", "O 0.30 2.85 0.52", "O 0.73 1.99 -2.10", "O 3.06 2.45 -1.18", "O 2.11 -0.20 1.22", "O -2.16 -2.83 -1.24", "O 0.24 -2.64 0.85", "O -3.01 -0.11 1.32", "O 2.61 2.35 1.45", "O 2.58 -0.24 -1.40", "O -2.61 -0.19 -1.44", "O -2.61 -2.89 1.47", "O -0.53 -0.52 2.23", "O -0.23 -3.04 3.04"], "next_state_found": {"method": "HSE06", "higher_by_eV": {"HSE06": 0.07}, "net_spin_μB": 2, "structure": "One Y lies on a 7-fold site of Hf, with 7 O at 2.17 to 2.37 Å. One Zr lies on a 7-fold site of Hf, with 7 O at 2.00 to 2.28 Å. Those two atoms are 3.93 Å apart. Its largest moments, in μB, are 0.79 on O and 0.77 on O."}}, {"method": "HSE06", "charge": 0, "stable_for_fermi_levels_eV": [0.22, 0.46], "net_spin_μB": 1, "structure": "One Y lies on a 7-fold site of Hf, with 7 O at 2.16 to 2.37 Å. One Zr lies on a 7-fold site of Hf, with 7 O at 1.99 to 2.26 Å. Those two atoms are 3.95 Å apart. Its largest moments, in μB, are 0.79 on O.", "energy_eV": {"HSE06": 23409.442}, "of_which_Kumagai_Oba_correction_eV": 0, "nearest_atoms": ["Y -1.44 -1.33 0.20", "Zr 1.44 1.33 -0.20", "O -0.26 0.35 -0.46", "O 0.29 2.88 0.51", "O 0.72 1.98 -2.11", "O 0.40 -2.40 0.61", "O 3.03 2.45 -1.18", "O 2.10 -0.17 1.24", "O -2.17 -2.83 -1.25", "O 2.59 2.36 1.45", "O 2.54 -0.23 -1.39", "O -3.03 -0.10 1.32", "O -2.59 -2.87 1.48", "O -2.63 -0.19 -1.44", "O -0.60 -0.56 2.27"], "next_state_found": {"method": "HSE06", "higher_by_eV": {"HSE06": 0.04}, "net_spin_μB": 1, "structure": "One Y lies on a 7-fold site of Hf, with 7 O at 2.16 to 2.34 Å. One Zr lies on a 7-fold site of Hf, with 7 O at 2.04 to 2.21 Å. Those two atoms are 4.18 Å apart. Its largest moments, in μB, are 0.80 on O."}}, {"method": "HSE06", "charge": -1, "stable_for_fermi_levels_eV": [0.46, 5.69], "net_spin_μB": 0, "structure": "One Y lies on a 7-fold site of Hf, with 7 O at 2.16 to 2.35 Å. One Zr lies on a 7-fold site of Hf, with 7 O at 1.98 to 2.27 Å. Those two atoms are 3.94 Å apart.", "energy_eV": {"HSE06": 23409.899}, "of_which_Kumagai_Oba_correction_eV": 0.231, "nearest_atoms": ["Y -1.45 -1.32 0.22", "Zr 1.45 1.32 -0.22", "O -0.25 0.33 -0.53", "O 0.29 2.86 0.50", "O 0.73 1.98 -2.14", "O 0.40 -2.40 0.55", "O 2.12 -0.16 1.21", "O 3.04 2.44 -1.20", "O -2.16 -2.83 -1.26", "O 2.55 -0.25 -1.42", "O -0.66 -0.61 2.22", "O 2.59 2.36 1.44", "O -3.09 -0.11 1.27", "O -2.61 -2.90 1.46", "O -2.63 -0.20 -1.47"]}, {"method": "HSE06", "charge": -2, "stable_for_fermi_levels_eV": null, "net_spin_μB": 1, "structure": "One Y lies on a 7-fold site of Hf, with 7 O at 2.16 to 2.35 Å. One Zr lies on a 7-fold site of Hf, with 7 O at 2.10 to 2.30 Å. Those two atoms are 4.07 Å apart. Its largest moments, in μB, are 0.41 on Zr.", "energy_eV": {"HSE06": 23415.634}, "of_which_Kumagai_Oba_correction_eV": 0.616}, {"method": "HSE06", "charge": -3, "stable_for_fermi_levels_eV": null, "net_spin_μB": 0, "structure": "One Y lies on a 7-fold site of Hf, with 7 O at 2.16 to 2.35 Å. One Zr lies on a 7-fold site of Hf, with 7 O at 2.10 to 2.34 Å. Those two atoms are 4.15 Å apart.", "energy_eV": {"HSE06": 23421.604}, "of_which_Kumagai_Oba_correction_eV": 1.176}, {"method": "HSE06", "charge": -4, "stable_for_fermi_levels_eV": null, "net_spin_μB": 1, "structure": "One Zr lies on a 7-fold site of Hf, with 7 O at 2.13 to 2.33 Å. One Y lies on a 7-fold site of Hf, with 7 O at 2.18 to 2.40 Å. Those two atoms are 3.25 Å apart. Its largest moments, in μB, are 0.49 on Zr.", "energy_eV": {"HSE06": 23428.157}, "of_which_Kumagai_Oba_correction_eV": 1.89}, {"method": "HSE06", "charge": -5, "stable_for_fermi_levels_eV": null, "net_spin_μB": 0, "structure": "One Y lies on a 7-fold site of Hf, with 7 O at 2.14 to 2.43 Å. One Zr lies on a 7-fold site of Hf, with 7 O at 2.15 to 2.36 Å. Those two atoms are 3.48 Å apart.", "energy_eV": {"HSE06": 23434.387}, "of_which_Kumagai_Oba_correction_eV": 2.866}], "search": {"charges_tried": [-5, -4, -3, -2, -1, 0, 1, 2], "r2SCAN_relaxations_in_the_small_cell": 359, "r2SCAN_relaxations_in_the_main_cell": 32, "HSE06_relaxations": 25}, "host_crystal": {"lattice": "relaxed in r²SCAN", "primitive_cell_Å": ["5.1140 0.0000 -0.0063", "0.0000 5.1815 0.0000", "-0.8642 0.0000 5.2243"], "atoms_Å": ["Hf 0.8923 0.2168 1.5230", "Hf 3.3574 4.9648 3.6950", "Hf 3.7896 2.8075 1.0828", "Hf 0.4602 2.3740 4.1351", "O -0.1845 3.8465 2.7241", "O 4.4343 1.3350 2.4938", "O 4.0022 1.2557 5.1060", "O 0.2476 3.9258 0.1120", "O 1.6318 0.8613 3.4243", "O 2.6180 4.3202 1.7937", "O 2.1859 3.4521 4.4058", "O 2.0639 1.7294 0.8121"], "static_permittivity_in_r2SCAN_xx_yy_zz": [19.8, 18.3, 15.0], "supercells": {"small": {"atoms": 96, "nearest_image_Å": 10.6}, "main": {"atoms": 144, "nearest_image_Å": 12.4, "matrix": [[-1, 2, -1], [1, 2, 1], [2, -1, -1]], "k_point": [0.23, -0.23, -0.208]}, "large": {"atoms": 288, "nearest_image_Å": 15.9}}}, "notes_on_the_results": {"notes_with_values_in_HSE06_unless_they_name_another_method": ["Y_Hf(+1) has a state in which atoms of the host have joined or left their sites to take the further holes, which isn't counted. It would lie under the less positive charges for a Fermi level below 0.79 eV. The state that is given lies 0.87 eV above it.", "Y_Hf(+2) has a state in which atoms of the host have joined or left their sites to take the further holes, which isn't counted. It would lie under the less positive charges for a Fermi level below 0.56 eV.", "In HSE06 the host traps a hole by itself, 0.10 eV from the band's edge, so a further one that a defect holds no more than 0.05 eV deeper isn't counted."]}, "run_times": ["search of many r²SCAN relaxations, four at a time, in the small cell, 10 runs (96 atoms): 1,286 to 3,568 s each on 16 vCPUs (AMD EPYC).", "r²SCAN relaxation, in the main cell, 34 runs: 79 to 1,021 s each on 8 vCPUs (AMD EPYC, Intel Xeon).", "HSE06 band edges, in the primitive cell (12 atoms): 17 s on 32 vCPUs (AMD EPYC).", "r²SCAN band edges, in the primitive cell, 2 runs (12 atoms): 8 to 42 s each on 32 vCPUs (AMD EPYC).", "HSE06 relaxation, in the main cell, 26 runs: 7 to 53 s each on one H100.", "r²SCAN relaxation, in the large cell: 94 s on 32 vCPUs (AMD EPYC).", "r²SCAN relaxation, in the large cell, 3 runs: 7 to 12 s each on one H100.", "PBE0 relaxation, in the main cell, 6 runs: 6 to 28 s each on one H100.", "PBE0 band edges, in the primitive cell (12 atoms): 15 s on 32 vCPUs (AMD EPYC)."]}